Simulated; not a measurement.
{"formula": "KLiHfO3", "space_group": "Cmcm", "property": "electric field gradients and quadrupole couplings", "method": {"name": "r²SCAN", "program": "dft", "known_error": "In our tests on 74 crystals, 83 quadrupole couplings of various elements lay typically 10% from the measured ones, and within 25% four times in five, though small ones can be far off."}, "notes": ["The gradients are for atoms at rest. Vzz is the tensor's principal value of largest size. A coupling is the size of eQVzz/h, for the isotope's tabulated quadrupole moment Q (Stone, IAEA, INDC(NDS)-0833, 2021). A site's number counts its element's sites in the structure's order.", "Spin–orbit coupling is left out, which can move the gradients at and beside Hf. In our tests it moved some heavy elements' by next to nothing, and Bi's in Bi₂Se₃ by over half.", "The remaining notes are on the crystal's structure and ground state.", "The gap in r²SCAN is typically 20 to 30% too narrow, by our tests."], "caution": "Some of these results are doubtful; see the notes after them.", "structure": {"cell": {"a": 3.241, "b": 11.891, "c": 8.331}, "sites": [["K", "4c", 0, 0.2742, 0.25], ["Li", "4c", 0, 0.5552, 0.25], ["Hf", "4a", 0, 0, 0], ["O", "4c", 0, 0.9701, 0.25], ["O", "8f", 0, 0.3905, 0.5424]], "relaxed_in": "r²SCAN", "starting_structure": "a calculated one from the Alexandria database"}, "values": {"sites": {"K": {"Vzz_1e21_V_per_m2": 3.57, "asymmetry": 0.36, "isotope": "39K", "quadrupole_coupling_size_MHz": 5.21, "highest_NQR_line_MHz": 2.66}, "Li": {"Vzz_1e21_V_per_m2": -0.137, "asymmetry": 0.55, "Vzz_axis": "along c", "isotope": "7Li", "quadrupole_coupling_size_MHz": 0.132, "highest_NQR_line_MHz": 0.069}, "Hf": {"Vzz_1e21_V_per_m2": 19.6, "asymmetry": 0.86, "isotope": "177Hf", "quadrupole_coupling_size_MHz": 1599, "highest_NQR_line_MHz": 316}, "O1": {"Vzz_1e21_V_per_m2": -1.3, "asymmetry": 0.37, "isotope": "17O", "quadrupole_coupling_size_MHz": 0.806, "highest_NQR_line_MHz": 0.236}, "O2": {"Vzz_1e21_V_per_m2": 0.82, "asymmetry": 0.92, "isotope": "17O", "quadrupole_coupling_size_MHz": 0.508, "highest_NQR_line_MHz": 0.136}}}, "ground_state": {"method": "r²SCAN", "program": "dft", "energy_above_hull_meV_per_atom": 24, "magnetic_order": "none"}, "notes_on_the_results": {"notes": ["Where the asymmetry is near 1, Vzz's sign and axis say little."]}, "run_times": {"this_property": ["r²SCAN single point with electric field gradients (12 atoms, 288 k-points): 16 s on 4 vCPUs (Intel Xeon)."]}}